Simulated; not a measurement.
{"formula": "Sr2PdTeO6", "space_group": "C2/m", "property": "elastic stiffness", "method": {"name": "r²SCAN, from the stresses under strains of about 1% with the atoms relaxed, at 0 K", "program": "dft", "known_error": "In our tests of r²SCAN on semiconductors and insulators without moments, the bulk modulus was typically 6% from the measured one (167 crystals), and the shear modulus 4%, mostly too high (57)."}, "notes": ["The constants are the independent ones, in Voigt's notation, with x along a and y in the plane of a and b.", "The first three moduli are a polycrystal's, as Hill's means of Reuss's and Voigt's bounds, and they give the sound speeds and the Debye temperature. The hydrostatic bulk modulus is a single crystal's, in the limit of zero pressure. The minimum conductivity is Cahill's estimate of what vibrations alone would carry in the same solid fully disordered, at high temperature, and isn't the crystal's.", "An elastically stable crystal can still have unstable vibrations.", "The values leave out spin–orbit coupling.", "The remaining notes are on the crystal's structure and ground state.", "In our tests on compounds of Rh, Ir, Pd, Pt or Au with oxygen or a halogen, the gap in r²SCAN was typically 30 to 50% narrower than HSE06's, which may itself be too wide."], "caution": "Some of these results are doubtful; see the notes after them.", "structure": {"cell": {"a": 10.762, "b": 5.406, "c": 5.052, "beta": 109.76}, "sites": [["Sr", "4i", 0.2309, 0, 0.7158], ["Pd", "2a", 0, 0, 0], ["Te", "2d", 0, 0.5, 0.5], ["O", "4i", 0.3263, 0, 0.2307], ["O", "8j", 0.0715, 0.2494, 0.3115]], "relaxed_in": "r²SCAN", "starting_structure": "a calculated one from the Alexandria database"}, "values": {"bulk_modulus_GPa": 121, "shear_modulus_GPa": 43.6, "young_modulus_GPa": 117, "poisson_ratio": 0.34, "elastically_stable": true, "elastic_constants_GPa": {"C11": 159, "C12": 64.9, "C13": 60.5, "C22": 234, "C23": 126, "C33": 262, "C44": 80.5, "C55": 24.7, "C66": 21.9, "C15": -1.6, "C25": 9.1, "C35": 32.0, "C46": 7.7}, "density_g_per_cm3": 6.07, "hydrostatic_bulk_modulus_GPa": 114, "bulk_modulus_bounds_GPa": [114, 129], "shear_modulus_bounds_GPa": [34.8, 52.4], "universal_anisotropy_index": 2.6, "bulk_over_shear_modulus": 2.78, "young_moduli_along_x_y_z_GPa": [135, 164, 158], "linear_compressibilities_along_x_y_z_per_TPa": [4.63, 1.92, 2.23], "longitudinal_sound_speed_km_per_s": 5.44, "transverse_sound_speed_km_per_s": 2.68, "mean_sound_speed_km_per_s": 3.01, "debye_temperature_K": 373, "minimum_lattice_thermal_conductivity_W_per_m_K": 1.0}, "ground_state": {"method": "r²SCAN", "program": "dft", "energy_above_hull_meV_per_atom": 14, "magnetic_order": "none"}, "notes_on_the_results": {"notes": ["The crystal is so anisotropic that its polycrystal's shear modulus, and what follows from that, is only a rough guide."]}, "run_times": {"this_property": ["r²SCAN relaxation in a fixed cell for the elastic constants, 9 runs (10 atoms, 135 k-points): from 8 s (4 steps) to 17 s (5 steps) on 16 vCPUs (AMD EPYC), summing to 1.7 min."]}}